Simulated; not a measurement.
{"formula": "Ba2Au2AsP", "space_group": "P-6m2", "property": "Mössbauer parameters", "of": {"nucleus": "197Au"}, "method": {"name": "r²SCAN+rVV10", "program": "dft", "known_error": "Those of linear gold(I) were 11 to 38% too small, and those of square-planar gold(III) up to 1.9 mm/s off, most of all where the measured one is near zero."}, "notes": ["Spin–orbit coupling is left out, which can move the gradients at and beside Au. In our tests it moved some heavy elements' by next to nothing, and Bi's in Bi₂Se₃ by over half.", "The line was fitted to shifts from −1.47 to +2.45 mm/s, so one outside that range may be further off."], "caution": "The crystal's structure or ground state is in some doubt; see the notes after the results.", "values": {"sites": {"Au1": {"isomer_shift_mm_per_s": null, "quadrupole_splitting_mm_per_s": 5.51, "Vzz_1e21_V_per_m2": 52.0, "asymmetry": 0, "Vzz_axis": "along c"}, "Au2": {"isomer_shift_mm_per_s": null, "quadrupole_splitting_mm_per_s": 5.53, "Vzz_1e21_V_per_m2": 52.1, "asymmetry": 0, "Vzz_axis": "along c"}}}, "structure": {"cell": {"a": 4.488, "c": 9.024}, "sites": [["Ba", "2g", 0, 0, 0.2458], ["Au", "1c", "1/3", "2/3", 0], ["Au", "1f", "2/3", "1/3", 0.5], ["As", "1d", "1/3", "2/3", 0.5], ["P", "1e", "2/3", "1/3", 0]], "relaxed_in": "r²SCAN+rVV10", "starting_structure": "a calculated one from the Open Quantum Materials Database"}, "ground_state": {"method": "r²SCAN+rVV10", "program": "dft", "energy_above_hull_meV_per_atom": 6, "magnetic_order": "none"}, "notes_on_the_results": {"notes": ["The parameters are for atoms at rest. Velocities are for the γ ray of 77.3 keV. The splitting has the sign of eQVzz, for the ground level's tabulated quadrupole moment Q of +547 mb (Stone, IAEA, INDC(NDS)-0833, 2021). A site's number counts its element's sites in the structure's order.", "At Au1 the isomer shift comes out as +3.20 mm/s.", "At Au2 the isomer shift comes out as +3.49 mm/s.", "By Löwdin's projections in the DFT code, Au1's d orbitals hold 9.63 electrons, and dxy + dx²−y² − (dxz + dyz)/2 − dz² is −0.03, with z along the axis of Vzz; Au2's d orbitals hold 9.64 electrons, and dxy + dx²−y² − (dxz + dyz)/2 − dz² is −0.04, with z along the axis of Vzz. These counts move charge from anions to cations, so they compare only between sites with like neighbours, and to about 0.03 electron. A positive imbalance makes Vzz more positive, but uneven p orbitals, which aren't counted, often outweigh it.", "The isomer shift is against a source in Pt, from the density at the nucleus by a straight line that is fitted to the measured shifts of 12 sites. It misses those by nearly a fifth of their range, so the shift isn't given as a value.", "The remaining notes are on the crystal's structure and ground state.", "The ground state's bands, in r²SCAN+rVV10, touch or overlap only slightly, and that functional can close a real gap."]}, "run_times": {"this_property": ["r²SCAN+rVV10 single point with electric field gradients (6 atoms, 2,916 k-points): 42 s on 4 vCPUs (Intel Xeon).", "r²SCAN+rVV10 single point with electric field gradients on a coarser k-mesh as a check (6 atoms, 1,372 k-points): 45 s on 4 vCPUs (Intel Xeon).", "r²SCAN+rVV10 single point (6 atoms, 324 k-points): 15 s on 4 vCPUs (AMD EPYC).", "Together these used 6.8 vCPU-minutes."]}}